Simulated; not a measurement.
{"formula": "VO(PO4)", "space_group": "P4/n", "property": "band gap under pressure", "method": {"name": "r²SCAN+rVV10, from cells of slightly less and more volume with the shape and atoms relaxed, at 0 K", "program": "dft", "known_error": "In our tests of r²SCAN on nine mostly stiff crystals without moments, the gap's dE/d ln V was on average 1.0 eV from the measured one and its dE/dP 7 meV per GPa, though a soft crystal's error per GPa can be many times that."}, "notes": ["Its molecules, chains or layers are only weakly bound to one another, so the modulus, and any slope per GPa, is rough.", "The remaining notes are on the crystal's structure and ground state.", "The gap in r²SCAN+rVV10 is typically 20 to 30% too narrow, by our tests."], "values": {"gap_slope_with_pressure_meV_per_GPa": 85.1, "gap_slope_with_log_volume_eV": -3.14, "least_direct_gap_slope_with_log_volume_eV": -2.16, "hydrostatic_bulk_modulus_GPa": 36.9}, "structure": {"origin_choice": 2, "cell": {"a": 6.16, "c": 4.156}, "sites": [["V", "2c", 0.25, 0.25, 0.1235], ["P", "2a", 0.25, 0.75, 0], ["O", "2c", 0.25, 0.25, 0.7458], ["O", "8g", 0.0487, 0.7272, 0.7844]], "relaxed_in": "r²SCAN+rVV10", "starting_structure": "a calculated one from the Materials Project"}, "ground_state": {"method": "r²SCAN+rVV10", "program": "dft", "energy_above_hull_meV_per_atom": 21, "band_gap_eV": 1.84, "magnetic_order": "none"}, "notes_on_the_results": {"notes": ["With 2% less and more volume (steps of 0.02 in ln V), and the shape and atoms relaxed, the pressure changes by +0.82 and −0.66 GPa, which is a bulk modulus of 36.9 GPa. Each 1% of volume changes a by 0.12% and c by 0.76%.", "The r²SCAN+rVV10 gap changes by +63 meV when squeezed and by −62 meV when stretched, so dE/d ln V is −3.14 eV and dE/dP is 85.1 meV per GPa.", "The least direct gap changes by +43 meV when squeezed and by −43 meV when stretched, so its dE/d ln V is −2.16 eV and its dE/dP is 58.5 meV per GPa.", "The remaining notes are on the crystal's structure and ground state.", "The crystal lies 21 meV per atom above another structure of this formula, one from the Materials Project in space group P4/n too but with its atoms arranged differently."]}, "run_times": {"this_property": ["r²SCAN+rVV10 relaxation in a fixed cell, 5 runs (14 atoms, 216 k-points): from 10 s (1 step) to 43 s (7 steps) on 16 vCPUs (AMD EPYC), summing to 2.6 min.", "r²SCAN+rVV10 single point with band energies, 3 runs (14 atoms, 54 k-points, bands at 26 k-points): 5 s each on 4 vCPUs (AMD EPYC), summing to 15 s.", "Together these used 43 vCPU-minutes."]}}